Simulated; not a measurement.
{"formula": "ScHfGe2", "space_group": "Amm2", "property": "surface energy and work function", "of": {"face": "(1 0 0)", "terminations": ["ScGe, with HfGe at 1.91 Å beneath it as cut", "HfGe, with ScGe at 1.91 Å beneath it as cut"]}, "method": {"name": "r²SCAN on a slab", "program": "dft", "known_error": "In our r²SCAN tests, work functions were 0.2 eV too low on average and up to 0.7 (37 faces of 16 crystals), and five elements' mean surface energies within 21% of measurement; compounds' are untested."}, "notes": ["The surface stress is rough: in our test on one face of a metal, it went from 0.8 to 1.9 N/m with the mesh and the thickness.", "The cut breaks 15.5 Sc–Hf (3.34 to 3.55 Å), 10.3 Hf–Ge (2.75 Å), 10.3 Sc–Ge (2.75 Å) and 5.2 Ge–Ge (2.67 Å) bonds per nm², for the two new faces together.", "The slab's two sides differ, so its energy and stress are their means, and any pair of numbers is in the order of the terminations.", "The slab is bare and stoichiometric. A learned potential (PET-OMat) chose its cut and starting positions, from which r²SCAN relaxed it, with its middle held. A reconstruction may have been missed, and no other thickness was tried.", "The values leave out spin–orbit coupling."], "structure": {"cell": {"a": 3.825, "b": 3.858, "c": 10.044}, "sites": [["Sc", "2a", 0, 0, 0], ["Hf", "2b", 0.5, 0, 0.2731], ["Ge", "2a", 0, 0, 0.7308], ["Ge", "2b", 0.5, 0, 0.5452]], "relaxed_in": "r²SCAN", "starting_structure": "a calculated one from the Alexandria database", "slab": {"atoms": 16, "thickness_A": 15.3, "surface_cell": {"a": 3.86, "b": 5.38, "gamma": 69.0}}}, "values": {"mean_surface_energy_J_per_m2": 1.43, "work_function_eV": [3.38, 3.74], "mean_tensile_surface_stress_averaged_over_directions_N_per_m": 1.9, "outer_atoms_move_out_from_slab_middle_A": [{"Sc": -0.07, "Ge": 0.09}, {"Hf": -0.17, "Ge": 0.16}]}, "ground_state": {"method": "r²SCAN", "program": "dft", "energy_above_hull_meV_per_atom": 6, "magnetic_order": "none"}, "run_times": {"this_property": ["The learned potential PET-OMat, first guess at the structure, which DFT may not use (4 atoms): 9 s on 4 vCPUs (AMD EPYC).", "The learned potential PET-OMat, screening and relaxations of candidate slabs, 3 runs (at most 112 atoms): from 34 s (1 face) to 2.0 min (13 faces) on 16 vCPUs (AMD EPYC), summing to 3.3 min.", "r²SCAN relaxation in a fixed cell, 4 runs (cell with vacuum): from 15 s (12 atoms, 100 k-points, 4 steps) to 2.5 min (24 atoms, 49 k-points, 5 steps) on 16 vCPUs, summing to 4.1 min.", "r²SCAN single point, 4 runs (cell with vacuum): from 14 s (12 atoms, 210 k-points) to 84 s (16 atoms, 196 k-points) on 16 vCPUs, summing to 3.0 min.", "r²SCAN single point, 3 runs (4 atoms): from 49 s (3,332 k-points) to 99 s (2,750 k-points) on 4 vCPUs (Intel Xeon), summing to 3.7 min.", "Together these used 3.0 vCPU-hours.", "These runs were for 4 cuts of its faces together."]}}